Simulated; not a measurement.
{"formula": "K2MgSnBr6", "space_group": "P2_1/c", "property": "Bader charges", "method": {"name": "r²SCAN+rVV10, with Bader's analysis of the density", "program": "our DFT code", "known_error": "In our tests on over 100 crystals, our DFT code's and VASP's mean charges of an element differed by 0.01 e in the median, and by about 0.3 e at most, in perchlorates, where our DFT code's match a calculation with all the electrons."}, "notes": ["A Bader charge is not an oxidation state: in a salt it's usually smaller, and in an alloy it also counts how the atoms share the space.", "Our own script averages the atoms' charges, and gives any maximum of the density on a bond between two like atoms of a non-metal or metalloid to those atoms.", "The values leave out spin–orbit coupling.", "The remaining notes are on the crystal's structure and ground state.", "The gap of a halide in r²SCAN+rVV10 is typically 25 to 35% too narrow, by our tests."], "structure": {"cell": {"a": 7.353, "b": 7.877, "c": 13.01, "beta": 124.43}, "sites": [["K", "4e", 0.2147, 0.0881, 0.7475], ["Mg", "2a", 0, 0, 0], ["Sn", "2d", 0.5, 0, 0.5], ["Br", "4e", 0.1183, 0.2054, 0.4468], ["Br", "4e", 0.2507, 0.6788, 0.4483], ["Br", "4e", 0.3452, 0.0225, 0.2364]], "relaxed_in": "r²SCAN+rVV10", "starting_structure": "a calculated one from the Alexandria database"}, "values": {"mean_charges_e": {"K": 0.85, "Mg": 1.71, "Sn": 1.21, "Br": -0.77}, "mean_basin_volumes_Å3": {"K": 21.6, "Mg": 6.0, "Sn": 23.1, "Br": 39.7}}, "ground_state": {"method": "r²SCAN+rVV10", "program": "our DFT code", "energy_above_hull_meV_per_atom": 27, "magnetic_order": "none"}, "run_times": {"this_property": ["Our DFT code, r²SCAN+rVV10 single point with Bader charges (20 atoms, 72 k-points): 25 s on 16 vCPUs (Intel Xeon)."]}}